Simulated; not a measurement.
{"formula": "Y12Fe3In2", "space_group": "I4/mmm", "property": "relaxed structure and formation energy", "method": {"name": "r²SCAN", "program": "dft", "known_error": "On magnetic metals in our tests, it missed measured formation enthalpies by 0.08 eV per atom and volumes by 2% on average. Its competing phases and elements may have used any of our builds. Put on one zero, their energies agreed within 0.13 meV per atom in nine of ten, but about one magnetic run in fifty ended in another state."}, "notes": ["A learned potential took the relaxation's first steps, and DFT finished it. No distortion of lower symmetry was looked for, except any that an order of spins or orbitals brings, so the crystal may be unstable against one.", "The hull is built from a list of measured and predicted phases of these elements, in the same method. Most of those were relaxed by a learned potential and then loosely by DFT, which in a few left the potential's cell as it was.", "In our tests the cohesive energies of 22 transition metals missed by 0.4 eV per atom on average, and a compound carries its elements' errors in proportion.", "The states at the Fermi level are averaged over about 0.1 eV.", "A label such as Y1 counts that element's sites, in the structure's order.", "The formation energy is relative to hcp Y (ferromagnetic in r²SCAN, unlike the real metal; the moments lower that metal by about 40 meV per Y atom), ferromagnetic bcc Fe and tetragonal In.", "Our list of phases has no other structure of this formula, so none was compared.", "r²SCAN puts the magnetic metals Cr, Fe and Co too low in energy beside many of their compounds, so one that has been made can seem unstable, most of all where that element is among its competing phases. In our tests, the formation energies of CoSb, Co₂P, Zr₂Co, HfCo₂, FeGe, FeSi and Cr₃Si lay about 0.1 to 0.2 eV per atom above measured ones, but those of Pt's alloys with Cr or Fe (CrPt₃, FePt, FePt₃ and Fe₃Pt) lay about as far below.", "r²SCAN can give a metal moments that are too large, or that the real one lacks, and can choose the wrong order."], "caution": "Some of these results are doubtful; see the notes after them.", "structure": {"cell": {"a": 9.766, "c": 9.84}, "sites": [["Y", "8h", 0.308, 0.308, 0], ["Y", "16n", 0, 0.243, 0.1938], ["Fe", "2a", 0, 0, 0], ["Fe", "4e", 0, 0, 0.3818], ["In", "4c", 0, 0.5, 0]], "relaxed_in": "r²SCAN", "before_relaxation": {"source": "a guess, made by putting other elements into another crystal's structure, and relaxing or resizing it with learned potentials", "space_group": "I4/mmm", "cell": {"a": 9.831, "c": 9.713}, "sites": [["Y", "8h", 0.307, 0.307, 0], ["Y", "16n", 0, 0.2414, 0.1923], ["Fe", "2a", 0, 0, 0], ["Fe", "4e", 0, 0, 0.3799], ["In", "4c", 0, 0.5, 0]]}}, "values": {"formation_energy_eV_per_atom": -0.148, "energy_above_hull_meV_per_atom": 37, "cohesive_energy_eV_per_atom": 4.16, "band_gap_eV": 0.0, "states_at_fermi_level_per_eV_per_atom": 0.44, "unenhanced_sommerfeld_coefficient_mJ_per_K2_per_mol_of_atoms": 1.03, "density_g_per_cm3": 5.18, "volume_Å3_per_atom": 27.6, "magnetic_order": "antiferromagnetic", "kind_of_order_is_decided_in_this_method": true, "net_moment_μB_per_formula_unit": 0.0, "dimensions_of_bonding": 3, "is_polar": false, "nearest_neighbours_Å": {"Fe–Fe": 2.33, "Y–Fe": 2.9, "Y–In": 3.15}, "neighbours": {"Y1": "2 Fe at 2.90 Å (47° apart), 2 In at 3.54 Å and 10 Y (4 at 3.58, 4 at 3.62 and 2 at 3.75 Å)", "Y2": "2 Fe at 3.01 and 3.04 Å, 2 In at 3.15 and 3.92 Å and 9 Y at 3.36 to 3.81 Å", "Fe1": "8 Y at 3.04 Å [cube]", "Fe2": "1 Fe at 2.33 Å and 8 Y (4 at 2.90 and 4 at 3.01 Å)", "In": "12 Y (4 at 3.15, 4 at 3.54 and 4 at 3.92 Å)"}, "lowest_mixture_of_other_formulas": [{"formula": "Y", "share_of_atoms": 0.416}, {"formula": "Y2In", "space_group": "P6_3/mmc", "share_of_atoms": 0.312, "formation_energy_eV_per_atom": -0.495, "structure_is_from": "the Materials Project"}, {"formula": "Y6Fe13In", "space_group": "I4/mcm", "share_of_atoms": 0.272, "formation_energy_eV_per_atom": -0.111, "structure_is_by_analogy": true}], "energy_above_that_mixture_meV_per_atom": 37}, "notes_on_the_results": {"notes": ["The relaxed crystal is itself among the listed phases, one built by analogy with a form of Tm₁₂Fe₃In₂.", "In its magnetic order, a distortion strains the crystal by up to 0.4% and shifts atoms by up to 0.01 Å, which is averaged out in the structure that is given."]}, "run_times": {"relaxation_and_ground_state": ["The learned potential PET-OMat, first guess at the structure, which DFT may not use (17 atoms): 17 s on 4 vCPUs (AMD EPYC).", "r²SCAN single point, 8 runs (17 atoms): from 23 s (72 k-points, light settings) to 2.0 min (4×4×4 k-mesh, spin-polarised, light settings) on 4 vCPUs (Intel Xeon), summing to 7.7 min.", "r²SCAN single point, 16 runs (spin-polarised): from 11 s (17 atoms, 128 k-points, light settings) to 4.7 min (68 atoms, 32 k-points, light settings) on 16 vCPUs, summing to 13 min.", "r²SCAN relaxation, 2 runs (spin-polarised): 31 s (34 atoms, 48 k-points, 5 steps) and 59 s (17 atoms, 5×5×5 k-mesh, 7 steps) on 16 vCPUs.", "r²SCAN single point with band energies (34 atoms, 96 k-points, bands at 63 k-points, spin-polarised): 71 s on 16 vCPUs (AMD EPYC).", "Together these used 4.7 vCPU-hours."]}}